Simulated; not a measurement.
{"formula": "Sr3CoInO6", "space_group": "R-3c", "property": "large polarons", "method": {"name": "r²SCAN+U (U = 2.3 eV on Co), by Fröhlich's model and Feynman's solution of it, from the band masses, the Born charges and the vibrations at Γ", "program": "dft", "known_error": "In our tests on six simple semiconductors and halides, the electrons' coupling lay within 20% of the value that follows from measurements in five (listed by Devreese, arXiv:cond-mat/0004497) and was half of it in CuCl (whose measured phonon we took from memory), and holes, edges of d or f bands and compounds of Pb, Bi or Po weren't tested."}, "notes": ["Spin–orbit coupling is left out. Where an edge is made of the levels of In, other than s levels, it can change that carrier's mass severalfold, and the other values change with the mass.", "Masses are in electron masses, at the polar phonons' energy from each band edge, and α is the Fröhlich coupling. The model leaves out short-range forces, which can trap a carrier whatever its α.", "Here k is in the reciprocal vectors of the cell that is given.", "The remaining notes are on the crystal's structure and ground state.", "In a compound of low-spin Fe, Co or Ni without moments, the gap in r²SCAN+U can be too wide as well as too narrow."], "caution": "Some of these results are doubtful; see the notes after them.", "structure": {"cell": {"a": 9.592, "c": 11.058}, "sites": [["Sr", "18e", 0.3684, 0, 0.25], ["Co", "6b", 0, 0, 0], ["In", "6a", 0, 0, 0.25], ["O", "36f", 0.0208, 0.171, 0.3911]], "relaxed_in": "r²SCAN+U (U = 2.3 eV on Co)", "starting_structure": "a guess, made by putting other elements into another crystal's structure, and relaxing or resizing it with learned potentials"}, "values": {"electron_frohlich_coupling": null, "electron_polaron_binding_meV": null, "electron_polaron_mass_m_e": null, "hole_frohlich_coupling": 4.21, "hole_polaron_binding_meV": 251, "hole_polaron_mass_m_e": 10, "mean_longitudinal_polar_phonon_meV": 56}, "ground_state": {"method": "r²SCAN+U", "program": "dft", "energy_above_hull_meV_per_atom": 0, "magnetic_order": "none"}, "notes_on_the_results": {"notes": ["ε∞ is 4.27 and ε₀ is 12.1, and 1/ε∞ − 1/ε₀, as a mean over directions, is 0.152. The longitudinal polar modes that screen most lie between 33 and 74 meV.", "Electrons, at Γ: the conductivity mass is 16, and α uses ⟨√m⟩² = 15, over 4 bands. Summed over the polar modes, α is 9.24, and with a mean phonon of 56 meV the length √(ħ/2mω) is 2.1 Å. The polaron is bound by 672 meV, and its mass is 1200. The bands' mixing, which is left out, would make the polaron heavier. By direction and band, the masses run from about 3.1 to 57 or more, so one mass stands for them only roughly. The polaron's binding and mass are unsure, since so strongly coupled a carrier may well trap itself and hop, which a large polaron's model doesn't describe. Many carriers would lie further from the edge than the band was followed, so the conductivity mass and the polaron's mass are rough. None of these numbers for the electrons counts as a value, since in some directions their band turns back short of the energy at which its mass is fitted, so that the fitted masses jump from one direction to the next.", "Holes, at the zone-boundary point k = (0.5, 0.5, 0): the conductivity mass is 3.6, and α uses ⟨√m⟩² = 3.0. Summed over the polar modes, α is 4.21, and with a mean phonon of 56 meV the length √(ħ/2mω) is 4.8 Å. The polaron is bound by 251 meV, and its mass is 10. So heavy a carrier, with so short a length, may really be a small polaron, which this model doesn't describe.", "Each band within 0.12 eV of an edge is calculated out to 0.4 Å⁻¹ from it, and interpolated smoothly between the calculated directions. The conductivity mass is from the carriers' mean squared speed in those bands, by Boltzmann's weights. Their kT is set to two fifths of the phonons' energy, so that a parabolic band's current would be carried at that energy.", "For the coupling and the range of masses, a band is taken as a parabola in each direction, which understates α and the polaron's mass where it flattens further out. Where it doesn't reach the phonons' energy, the parabola is fitted where it comes nearest to that, and is rough. In the coupling, a split-off band counts by its Boltzmann factor at 300 K, or is left out if it's over 0.04 eV away and flat in some direction. A polaron's mass is the conductivity mass times the factor that Feynman's whole solution gives for the ellipsoid that best fits its band."]}, "run_times": {"this_property": ["r²SCAN+U DFPT Γ-point phonons, permittivity and Born charges with their ground state (22 atoms, 32 k-points, further k-points of its own for the field's response): 26 s on 16 vCPUs (AMD EPYC).", "r²SCAN+U single point with band energies, 2 runs (22 atoms, 128 k-points): 23 s (bands at 56 k-points) and 34 s (bands at 105 k-points) on 16 vCPUs (Intel Xeon).", "Together these used 22 vCPU-minutes."]}}